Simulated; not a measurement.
{"formula": "AgCu5F12", "space_group": "P-1", "property": "infrared spectrum", "method": {"name": "r²SCAN, from the harmonic vibrations at Γ and the Born charges, with those charges from Berry phases, and with the electronic permittivity in HSE06", "program": "dft", "known_error": "In our tests of r²SCAN on 200 measured infrared and Raman lines of 41 crystals, half of the frequencies were within 1.6% and nine in ten within 7%, soft ones worst, but no intensity was compared with a measurement; none of those tests was on a magnet."}, "notes": ["In our tests HSE06's electronic permittivity was 5% below the measured one in MnO, and 7 to 25% below PBEsol+U's in four oxides.", "By symmetry, the optical modes are 24Ag, seen in Raman spectra alone; and 27Au, seen in infrared spectra alone.", "Only a few kinds of bond are examined in naming a mode's motion, so it may also stretch others.", "The lines are at their harmonic, transverse frequencies. Stability away from Γ wasn't calculated. Intensities are areas, averaged over directions and for a mole of the formula as it's written. A relative one has the largest as 100, and is null where symmetry forbids the line. Only the main shares of the kinetic energy are given.", "The remaining notes are on the crystal's structure and ground state.", "r²SCAN can choose the wrong magnetic order, or give one to a crystal that really has none."], "caution": "The crystal's structure or ground state is in some doubt; see the notes after the results.", "values": {"infrared_active_lines": 27, "strongest_line_cm-1": 488, "its_intensity_km_per_mol": 1323, "total_intensity_km_per_mol": 3948, "highest_polar_longitudinal_frequency_cm-1": 613, "lines": [{"frequency_cm-1": 60, "symmetry": "Ag", "relative_intensity": null, "raman_active": true, "kinetic_energy": "F 99%"}, {"frequency_cm-1": 72, "symmetry": "Au", "relative_intensity": 0, "raman_active": false, "kinetic_energy": "F 34%, Cu 34%, Ag 32%"}, {"frequency_cm-1": 77, "symmetry": "Ag", "relative_intensity": null, "raman_active": true, "kinetic_energy": "Cu 67%, F 33%"}, {"frequency_cm-1": 78, "symmetry": "Au", "relative_intensity": 0, "raman_active": false, "kinetic_energy": "Ag 53%, Cu 29%, F 19%"}, {"frequency_cm-1": 81, "symmetry": "Ag", "relative_intensity": null, "raman_active": true, "kinetic_energy": "Cu 58%, F 42%"}, {"frequency_cm-1": 112, "symmetry": "Au", "relative_intensity": 0, "raman_active": false, "kinetic_energy": "F 81%, Cu 17%"}, {"frequency_cm-1": 117, "symmetry": "Ag", "relative_intensity": null, "raman_active": true, "kinetic_energy": "Cu 64%, F 36%"}, {"frequency_cm-1": 121, "symmetry": "Au", "relative_intensity": 2, "raman_active": false, "kinetic_energy": "Cu 52%, Ag 25%, F 24%"}, {"frequency_cm-1": 127, "symmetry": "Ag", "relative_intensity": null, "raman_active": true, "kinetic_energy": "F 85%, Cu 15%"}, {"frequency_cm-1": 130, "symmetry": "Au", "relative_intensity": 1, "raman_active": false, "kinetic_energy": "Cu 62%, F 29%"}, {"frequency_cm-1": 132, "symmetry": "Au", "relative_intensity": 1, "raman_active": false, "kinetic_energy": "F 37%, Cu 34%, Ag 29%"}, {"frequency_cm-1": 145, "symmetry": "Ag", "relative_intensity": null, "raman_active": true, "kinetic_energy": "Cu 61%, F 39%"}, {"frequency_cm-1": 149, "symmetry": "Au", "relative_intensity": 1, "raman_active": false, "kinetic_energy": "Cu 45%, F 31%, Ag 24%"}, {"frequency_cm-1": 169, "symmetry": "Au", "relative_intensity": 1, "raman_active": false, "kinetic_energy": "F 60%, Cu 33%"}, {"frequency_cm-1": 172, "symmetry": "Ag", "relative_intensity": null, "raman_active": true, "kinetic_energy": "Cu 58%, F 42%"}, {"frequency_cm-1": 178, "symmetry": "Au", "relative_intensity": 21, "raman_active": false, "kinetic_energy": "Cu 55%, F 43%"}, {"frequency_cm-1": 184, "symmetry": "Au", "relative_intensity": 0, "raman_active": false, "kinetic_energy": "F 76%, Cu 22%"}, {"frequency_cm-1": 190, "symmetry": "Ag", "relative_intensity": null, "raman_active": true, "kinetic_energy": "F 85%, Cu 15%"}, {"frequency_cm-1": 197, "symmetry": "Ag", "relative_intensity": null, "raman_active": true, "kinetic_energy": "F 68%, Cu 32%"}, {"frequency_cm-1": 202, "symmetry": "Ag", "relative_intensity": null, "raman_active": true, "kinetic_energy": "F 75%, Cu 25%"}, {"frequency_cm-1": 208, "symmetry": "Au", "relative_intensity": 1, "raman_active": false, "kinetic_energy": "F 73%, Cu 21%"}, {"frequency_cm-1": 218, "symmetry": "Au", "relative_intensity": 6, "raman_active": false, "kinetic_energy": "F 55%, Cu 42%"}, {"frequency_cm-1": 220, "symmetry": "Au", "relative_intensity": 6, "raman_active": false, "kinetic_energy": "F 81%, Cu 19%"}, {"frequency_cm-1": 221, "symmetry": "Ag", "relative_intensity": null, "raman_active": true, "kinetic_energy": "F 87%"}, {"frequency_cm-1": 230, "symmetry": "Ag", "relative_intensity": null, "raman_active": true, "kinetic_energy": "F 82%, Cu 18%"}, {"frequency_cm-1": 238, "symmetry": "Au", "relative_intensity": 9, "raman_active": false, "kinetic_energy": "F 74%, Cu 25%"}, {"frequency_cm-1": 239, "symmetry": "Au", "relative_intensity": 2, "raman_active": false, "kinetic_energy": "F 85%"}, {"frequency_cm-1": 250, "symmetry": "Ag", "relative_intensity": null, "raman_active": true, "kinetic_energy": "F 99%"}, {"frequency_cm-1": 279, "symmetry": "Ag", "relative_intensity": null, "raman_active": true, "kinetic_energy": "F 98%"}, {"frequency_cm-1": 283, "symmetry": "Au", "relative_intensity": 0, "raman_active": false, "kinetic_energy": "F 82%"}, {"frequency_cm-1": 289, "symmetry": "Ag", "relative_intensity": null, "raman_active": true, "kinetic_energy": "F 88%"}, {"frequency_cm-1": 304, "symmetry": "Au", "relative_intensity": 0, "raman_active": false, "kinetic_energy": "F 87%"}, {"frequency_cm-1": 311, "symmetry": "Ag", "relative_intensity": null, "raman_active": true, "kinetic_energy": "F 83%, Cu 17%"}, {"frequency_cm-1": 325, "symmetry": "Au", "relative_intensity": 0, "raman_active": false, "kinetic_energy": "F 66%, Cu 26%"}, {"frequency_cm-1": 341, "symmetry": "Ag", "relative_intensity": null, "raman_active": true, "kinetic_energy": "F 72%, Cu 28%", "motion": "stretches Cu–F"}, {"frequency_cm-1": 341, "symmetry": "Au", "relative_intensity": 7, "raman_active": false, "kinetic_energy": "F 68%, Cu 24%"}, {"frequency_cm-1": 351, "symmetry": "Ag", "relative_intensity": null, "raman_active": true, "kinetic_energy": "F 79%, Cu 21%", "motion": "stretches Cu–F"}, {"frequency_cm-1": 353, "symmetry": "Au", "relative_intensity": 20, "raman_active": false, "kinetic_energy": "F 53%, Cu 44%", "motion": "stretches Cu–F"}, {"frequency_cm-1": 361, "symmetry": "Au", "relative_intensity": 18, "raman_active": false, "kinetic_energy": "Cu 50%, F 47%", "motion": "stretches Cu–F"}, {"frequency_cm-1": 375, "symmetry": "Ag", "relative_intensity": null, "raman_active": true, "kinetic_energy": "F 83%, Cu 17%", "motion": "stretches Cu–F"}, {"frequency_cm-1": 411, "symmetry": "Au", "relative_intensity": 2, "raman_active": false, "kinetic_energy": "F 79%, Cu 15%", "motion": "stretches Cu–F"}, {"frequency_cm-1": 427, "symmetry": "Ag", "relative_intensity": null, "raman_active": true, "kinetic_energy": "F 76%, Cu 24%", "motion": "stretches Cu–F"}, {"frequency_cm-1": 469, "symmetry": "Au", "relative_intensity": 3, "raman_active": false, "kinetic_energy": "F 78%, Cu 19%", "motion": "stretches Cu–F"}, {"frequency_cm-1": 478, "symmetry": "Ag", "relative_intensity": null, "raman_active": true, "kinetic_energy": "F 79%, Cu 21%", "motion": "stretches Cu–F"}, {"frequency_cm-1": 488, "symmetry": "Au", "relative_intensity": 100, "raman_active": false, "kinetic_energy": "F 79%, Cu 19%", "motion": "stretches Cu–F"}, {"frequency_cm-1": 497, "symmetry": "Au", "relative_intensity": 52, "raman_active": false, "kinetic_energy": "F 83%, Cu 15%", "motion": "stretches Cu–F"}, {"frequency_cm-1": 499, "symmetry": "Ag", "relative_intensity": null, "raman_active": true, "kinetic_energy": "F 90%", "motion": "stretches Cu–F"}, {"frequency_cm-1": 514, "symmetry": "Au", "relative_intensity": 31, "raman_active": false, "kinetic_energy": "F 80%, Cu 19%", "motion": "stretches Cu–F"}, {"frequency_cm-1": 524, "symmetry": "Au", "relative_intensity": 11, "raman_active": false, "kinetic_energy": "F 91%", "motion": "stretches Cu–F"}, {"frequency_cm-1": 527, "symmetry": "Ag", "relative_intensity": null, "raman_active": true, "kinetic_energy": "F 92%", "motion": "stretches Cu–F"}, {"frequency_cm-1": 530, "symmetry": "Ag", "relative_intensity": null, "raman_active": true, "kinetic_energy": "F 87%", "motion": "stretches Cu–F"}]}, "structure": {"cell": {"a": 4.666, "b": 4.593, "c": 10.212, "alpha": 89.31, "beta": 82.09, "gamma": 89.38}, "sites": [["Ag", "1a", 0, 0, 0], ["Cu", "1h", 0.5, 0.5, 0.5], ["Cu", "2i", 0.0032, 0.9994, 0.6602], ["Cu", "2i", 0.4917, 0.4976, 0.1773], ["F", "2i", 0.2143, 0.802, 0.5132], ["F", "2i", 0.2147, 0.8025, 0.1951], ["F", "2i", 0.2185, 0.7919, 0.8289], ["F", "2i", 0.282, 0.3014, 0.3259], ["F", "2i", 0.2882, 0.299, 0.6468], ["F", "2i", 0.3112, 0.3227, 0.9783]], "relaxed_in": "r²SCAN", "starting_structure": "a guess, made by putting other elements into another crystal's structure, and relaxing or resizing it with learned potentials"}, "ground_state": {"method": "r²SCAN", "program": "dft", "energy_above_hull_meV_per_atom": 8, "magnetic_order": "antiferromagnetic"}, "notes_on_the_results": {"notes": ["The Born charges, as means over directions and each element's atoms, are 2.14 for Ag, 2.17 for Cu and −1.08 for F. A line's dipole needn't follow from the mean Born charges, since their principal values run from 1.43 to 2.78 for Ag, from 1.56 to 2.65 for Cu and from −1.90 to −0.49 for F.", "The remaining notes are on the crystal's structure and ground state.", "Without a U, the gap in r²SCAN of a compound with moments on an open d shell can be several times too narrow."]}, "run_times": {"this_property": ["r²SCAN finite-difference Γ-point phonons with their ground state (36 atoms, 96 k-points, spin-polarised): 93 min on 16 vCPUs (Intel Xeon).", "r²SCAN single point with Berry-phase polarisation, 55 runs (36 atoms, 128 k-points, spin-polarised): 53 s to 6.4 min each on 16 vCPUs, summing to 3.5 h.", "HSE06 single point (36 atoms, 24 k-points, spin-polarised): 3.2 min on 16 vCPUs (Intel Xeon).", "HSE06 DFPT permittivity and Born charges with their ground state (36 atoms, 24 k-points, further k-points of its own for the field's response, spin-polarised): 33 min on 32 vCPUs (Intel Xeon).", "Together these used 99 vCPU-hours."]}}